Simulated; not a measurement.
{"formula": "CdP4", "space_group": "P2_1/c", "property": "relaxed structure and ground state", "method": {"name": "r²SCANh", "program": "dft", "in_general": "The crystal is relaxed with density functional theory in a plane-wave PAW code, using r²SCANh, a hybrid of r²SCAN with a tenth of exact exchange, with spin. DFT starts from a learned potential's guess (PET-MAD or PET-OMat) where that lies near the starting structure, and from the starting structure too where the guess goes far. A few collinear magnetic orders are tried wherever a moment survives, and the relaxation keeps the starting symmetry unless such an order lowers it. All this is at 0 K, for perfectly ordered crystals, without zero-point energy, spin–orbit coupling, a Hubbard U or long-range dispersion forces. Here r²SCAN relaxes each crystal first and searches its magnetic orders. r²SCANh then relaxes it again on a coarser k-mesh, and its energy is corrected to the usual mesh by the change that r²SCAN shows between the two. That leaves an error of about 2 meV per atom in an insulator, and up to 20 in a metal. Where both functionals give a crystal no moments and a gap of over 0.15 eV, and r²SCAN shows that the coarser mesh displaces its structure, that is corrected in the same way."}, "structure": {"cell": {"a": 5.285, "b": 5.17, "c": 7.644, "beta": 99.31}, "sites": [["Cd", "2a", 0, 0, 0], ["P", "4e", 0.263, 0.211, 0.7519], ["P", "4e", 0.3999, 0.6014, 0.1004]], "relaxed_in": "r²SCANh", "starting_structure": "a measured one from the Crystallography Open Database", "before_relaxation": {"space_group": "P2_1/c", "cell": {"a": 5.27, "b": 5.19, "c": 7.66, "beta": 99.47}, "sites": [["Cd", "2a", 0, 0, 0], ["P", "4e", 0.259, 0.205, 0.75], ["P", "4e", 0.398, 0.603, 0.097]]}}, "values": {"volume_Å3_per_atom": 20.61, "density_g_per_cm3": 3.81, "formation_energy_eV_per_atom": -0.149, "band_gap_eV": 1.06, "least_direct_gap_eV": 1.25, "magnetic_order": "none"}, "measured": ["Measured at an unlisted temperature: a = 5.270 Å, b = 5.190 Å, c = 7.660 Å and β = 99.47° (Krebs et al., Zeitschrift für anorganische und allgemeine Chemie 285, 15, 1956; COD 1537549). The relaxed volume is 0.3% smaller. In the measured cell, the relaxed fractional coordinates put every atom within 0.04 Å of its measured place."], "notes_on_the_results": {"notes": ["Relaxed CdP₄: space group P2_1/c, 10 atoms in the primitive cell, 20.61 Å³ per atom, 3.81 g/cm³", "Neighbours: Cd has 6 P (2 at 2.65, 2 at 2.75 and 2 at 2.96 Å) [CdP₆ octahedron, uneven bonds, angles 86 to 94°]. P1 has 2 P at 2.18 Å (107° apart) and 2 Cd at 2.65 and 2.75 Å. P2 has 3 P (2 at 2.18 and 1 at 2.26 Å) and 1 Cd at 2.96 Å.", "Formation energy: −0.149 eV per atom, from hcp Cd (space group P6_3/mmc) and black P (space group Cmce; measured enthalpies usually start from red P or else from white P, which lies higher).", "Magnetism: no moments.", "r²SCAN had relaxed the crystal to 20.69 Å³ per atom.", "Band gap (r²SCANh): 1.06 eV, indirect, from Γ to a point near k = (0.11, 0, −0.21). At their nearest, the two edges' k-points lie 0.20 Å⁻¹ apart. The least direct gap is 1.25 eV, at a point near k = (0.05, 0, −0.02). On this structure r²SCAN's gap is 0.62 eV, and its least direct gap is 0.81 eV. Here k is in the reciprocal axes of the conventional cell."]}, "run_times": {"this_calculation": ["r²SCAN single point, 5 runs (10 atoms): from 4 s (48 k-points) to 26 s (48 k-points, spin-polarised) on 4 vCPUs, summing to 78 s.", "r²SCAN relaxation (10 atoms, 90 k-points, 5 steps): 10 s on 16 vCPUs (AMD EPYC).", "r²SCANh relaxation (10 atoms, 48 k-points, 4 steps): 75 s on 16 vCPUs (AMD EPYC).", "r²SCAN single point with band energies (10 atoms, 120 k-points, bands at 198 k-points): 8 s on 16 vCPUs (AMD EPYC).", "r²SCAN single point with band energies, 2 runs (10 atoms, 120 k-points): 11 s (bands at 22 k-points) and 12 s (bands at 16 k-points) on 4 vCPUs (Intel Xeon).", "r²SCANh single point (10 atoms, 72 k-points): 32 s on 16 vCPUs (AMD EPYC).", "r²SCANh single point with band energies (10 atoms, 72 k-points, bands at 6 k-points): 89 s on 16 vCPUs (AMD EPYC).", "Together these used 64 vCPU-minutes."]}}